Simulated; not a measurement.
{"formula": "LiCrBr4", "space_group": "P2/m", "property": "magnetic ground state among collinear orders", "method": {"name": "r²SCAN+U+rVV10 (U = 1 eV on Cr)", "program": "dft", "known_error": "On oxides and halides with a U in our tests, it told rightly whether a magnet has a net moment or is an antiferromagnet in 158 of 184, missed measured ordered moments by 0.3 μB on average, and gave an order to 10 of 11 that really have none. Its competing phases and elements may have used any of our builds. Put on one zero, their energies agreed within 0.13 meV per atom in nine of ten, but about one magnetic run in fifty ended in another state."}, "notes": ["The moments are spins alone, and a site's is that within a sphere whose radius is about 0.4 of its atom's shortest bond.", "A label such as Br1 counts that element's sites, in the structure's order.", "In our tests on five chlorides and bromides, the gap in r²SCAN with a U was up to 1.5 eV too narrow."], "caution": "Some of these results are doubtful; see the notes after them.", "structure": {"cell": {"a": 6.07, "b": 3.701, "c": 6.519, "beta": 89.93}, "sites": [["Li", "1a", 0, 0, 0], ["Cr", "1f", 0, 0.5, 0.5], ["Br", "2m", 0.2369, 0, 0.3475], ["Br", "2n", 0.2382, 0.5, 0.8127]], "relaxed_in": "r²SCAN+U+rVV10 (U = 1 eV on Cr)", "starting_structure": "a calculated one from the Alexandria database"}, "values": {"magnetic_order": "antiferromagnetic", "kind_of_order_is_decided_in_this_method": true, "net_moment_μB_per_formula_unit": 0.0, "site_moments_μB": {"Cr": [2.92, -2.92], "Br1": [0.06, -0.06]}, "list_of_orders": [{"order": "the ground state's order (spins opposed in none of the Cr–Cr pairs at 3.70 Å, none at 6.07 Å and all at 6.52 Å)", "energy_meV_per_magnetic_atom": -0.5}, {"order": "spins opposed in none of the Cr–Cr pairs at 3.70 Å, none at 6.07 Å and half at 6.52 Å", "energy_meV_per_magnetic_atom": -0.3}, {"order": "parallel spins", "energy_meV_per_magnetic_atom": 0}, {"order": "spins opposed in none of the Cr–Cr pairs at 3.70 Å, all at 6.07 Å and all at 6.52 Å", "energy_meV_per_magnetic_atom": 1.1}, {"order": "spins opposed in all of the Cr–Cr pairs at 3.70 Å, all at 6.07 Å and none at 6.52 Å", "energy_meV_per_magnetic_atom": 19.6}]}, "ground_state": {"method": "r²SCAN+U+rVV10", "program": "dft", "energy_above_hull_meV_per_atom": 23}, "notes_on_the_results": {"notes": ["By their coarse meshes of k-points, the list's energies can be several meV off.", "Spins are parallel out to 6.07 Å, and opposed in all of the Cr–Cr pairs at 6.52 Å and in none at 7.11 Å. The spins form alternating (001) layers, 6.5 Å apart.", "This is the lowest state found from 16 collinear starts. The list's distances and energies, per Cr, are from rougher runs with fewer k-points, on the structure relaxed from parallel spins. With the full k-points, and relaxed only where that promised a gain, this state lies 0.6 meV per Cr below parallel spins. Relaxing this order promised next to no gain, so its structure is the one to which the parallel start relaxed. The list leaves out further states, from +1.2 up."]}}